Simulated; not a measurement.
{"formula": "RbLaHgSe3", "space_group": "Cmcm", "property": "electric field gradients and quadrupole couplings", "method": {"name": "r²SCAN+rVV10", "program": "dft", "known_error": "These runs use's own PAW data, which differ from the ground state's."}, "notes": ["The gradients are for atoms at rest. Vzz is the tensor's principal value of largest size. A coupling is the size of eQVzz/h, for the isotope's tabulated quadrupole moment Q (Stone, IAEA, INDC(NDS)-0833, 2021). A site's number counts its element's sites in the structure's order.", "Spin–orbit coupling is left out, which can move the gradients at and beside Hg. In our tests it moved some heavy elements' by next to nothing, and Bi's in Bi₂Se₃ by over half.", "We haven't compared a gradient at Hg with measurement, so the known error doesn't cover it.", "The remaining notes are on the crystal's structure and ground state.", "The gap in r²SCAN+rVV10 is typically 20 to 30% too narrow, by our tests.", "With spin–orbit coupling a gap in r²SCAN+rVV10 is usually too narrow, so it needn't be nearer the real one than the gap without."], "caution": "Some of these results are doubtful; see the notes after them.", "values": {"sites": {"Rb": {"Vzz_1e21_V_per_m2": -0.33, "asymmetry": 0.48, "isotope": "87Rb", "quadrupole_coupling_size_MHz": 1.07, "highest_NQR_line_MHz": 0.558}, "La": {"Vzz_1e21_V_per_m2": 4.85, "asymmetry": 0.56, "isotope": "139La", "quadrupole_coupling_size_MHz": 24.2, "highest_NQR_line_MHz": 5.01}, "Hg": {"Vzz_1e21_V_per_m2": -19.8, "asymmetry": 0.26, "Vzz_axis": "along c", "isotope": "201Hg", "quadrupole_coupling_size_MHz": 185, "highest_NQR_line_MHz": 93.7}, "Se1": {"Vzz_1e21_V_per_m2": -17.0, "asymmetry": 0.81}, "Se2": {"Vzz_1e21_V_per_m2": 28.4, "asymmetry": 0.01}}}, "structure": {"cell": {"a": 4.405, "b": 14.94, "c": 11.417}, "sites": [["Rb", "4c", 0, 0.2543, 0.25], ["La", "4a", 0, 0, 0], ["Hg", "4c", 0, 0.5433, 0.25], ["Se", "4c", 0, 0.9309, 0.25], ["Se", "8f", 0, 0.367, 0.5539]], "relaxed_in": "r²SCAN+rVV10", "starting_structure": "a calculated one from the Alexandria database"}, "ground_state": {"method": "r²SCAN+rVV10", "program": "dft", "energy_above_hull_meV_per_atom": 0, "magnetic_order": "none"}, "notes_on_the_results": {"notes": ["Where the asymmetry is near 1, Vzz's sign and axis say little."]}, "run_times": {"this_property": ["r²SCAN+rVV10 single point with electric field gradients (12 atoms, 120 k-points): 60 s on 4 vCPUs (Intel Xeon)."]}}